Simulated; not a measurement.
{"formula": "Rb4SiTe4", "space_group": "P4_2/nmc", "property": "Bader charges", "method": {"name": "r²SCAN+rVV10, with Bader's analysis of the density", "program": "our DFT code", "known_error": "In our tests on over 100 crystals, our DFT code's and VASP's mean charges of an element differed by 0.01 e in the median, and by about 0.3 e at most, in perchlorates, where our DFT code's match a calculation with all the electrons."}, "notes": ["A Bader charge is not an oxidation state: in a salt it's usually smaller, and in an alloy it also counts how the atoms share the space.", "Our own script averages the atoms' charges, and gives any maximum of the density on a bond between two like atoms of a non-metal or metalloid to those atoms.", "The values leave out spin–orbit coupling.", "The remaining notes are on the crystal's structure and ground state.", "The gap in r²SCAN+rVV10 is typically 20 to 30% too narrow, by our tests.", "With spin–orbit coupling a gap in r²SCAN+rVV10 is usually too narrow, so it needn't be nearer the real one than the gap without."], "caution": "The crystal's structure or ground state is in some doubt; see the notes after the results.", "values": {"mean_charges_e": {"Rb": 0.79, "Si": 0.91, "Te": -1.01}, "mean_basin_volumes_Å3": {"Rb": 31.6, "Si": 15.1, "Te": 58.8}}, "structure": {"origin_choice": 2, "cell": {"a": 10.085, "c": 7.509}, "sites": [["Rb", "8g", 0.25, 0.0218, 0.5808], ["Si", "2a", 0.75, 0.25, 0.75], ["Te", "8g", 0.25, 0.5394, 0.0667]], "relaxed_in": "r²SCAN+rVV10", "starting_structure": "a calculated one from the Alexandria database"}, "ground_state": {"method": "r²SCAN+rVV10", "program": "our DFT code", "energy_above_hull_meV_per_atom": 19, "magnetic_order": "none"}, "notes_on_the_results": {"notes": ["The remaining notes are on the crystal's structure and ground state.", "The crystal lies 19 meV per atom above another structure of this formula, one built by analogy with a form of Cs₄SiTe₄, in space group P-43n."]}, "run_times": {"this_property": ["Our DFT code, r²SCAN+rVV10 single point with Bader charges (18 atoms, 54 k-points): 74 s on 4 vCPUs (Intel Xeon)."]}}